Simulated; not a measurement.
{"formula": "Y2Mo3O12", "space_group": "P-42_1m", "property": "piezoelectric response", "method": {"name": "r²SCAN, from the Berry phases and stresses of strained cells, the Born charges and the vibrations at Γ, at 0 K", "program": "dft", "known_error": "In our tests of r²SCAN on three crystals like wurtzite, d₃₃ was 2 to 20% from the measured one, and a soft crystal's coefficients, or those whose electrons' and atoms' parts largely cancel, can be much further off."}, "notes": ["The coefficients are the independent ones of one domain, in Voigt's notation, with x along a and y in the plane of a and b. e is for a held strain, and d for a free crystal. Both change sign in the inverted crystal.", "The remaining notes are on the crystal's structure and ground state.", "A real form can lie above another if it is made at high pressure or temperature. DFT can also misrank two forms, as r²SCAN puts rutile above anatase, and hcp Co above bcc.", "In a wide-gap oxide of Ti, V, Nb, Ta, Mo or W, the gap in r²SCAN is typically 0 to 15% below the measured edge of absorption, by our tests."], "caution": "The crystal's structure or ground state is in some doubt; see the notes after the results.", "values": {"largest_longitudinal_e_C_per_m2": 0.13, "largest_longitudinal_d_pC_per_N": 2.1, "largest_shear_d_pC_per_N": 5.4, "size_of_hydrostatic_d_pC_per_N": 0.0, "largest_longitudinal_g_mV_m_per_N": 28.9, "largest_thickness_coupling_k2_percent": 0.2, "largest_shear_thickness_coupling_k2_percent": 1.2, "largest_clamped_film_e31f_C_per_m2": 0.18, "largest_harvesting_figure_GPa": 0.46, "e_C_per_m2": {"e14": 0.16, "e36": 0.01}, "d_pC_per_N": {"d14": 5.4, "d36": 0.1}, "elastic_constants_GPa": {"C11": 115, "C12": 46.2, "C13": 39.8, "C33": 113, "C44": 29.8, "C66": 35.0}}, "structure": {"cell": {"a": 7.366, "c": 10.569}, "sites": [["Y", "4e", 0.1865, 0.6865, 0.2615], ["Mo", "2a", 0, 0, 0], ["Mo", "4e", 0.2069, 0.7069, 0.6444], ["O", "4e", 0.1946, 0.6946, 0.4789], ["O", "4e", 0.3734, 0.8734, 0.6904], ["O", "8f", 0.0045, 0.225, 0.704], ["O", "8f", 0.0407, 0.8095, 0.0967]], "relaxed_in": "r²SCAN", "starting_structure": "a calculated one from the Materials Project"}, "ground_state": {"method": "r²SCAN", "program": "dft", "energy_above_hull_meV_per_atom": 8, "magnetic_order": "none"}, "notes_on_the_results": {"notes": ["The longitudinal e is largest in size along (x, y, z) = (0.58, 0.58, 0.58), at +0.13 C/m². Of that, −0.04 comes from the electrons with the atoms held, and +0.17 from the atoms' shifts, to which the vibration at 208 cm⁻¹ (50% Y, 39% O and 11% Mo, by kinetic energy) gives +0.18.", "A plate's most nearly longitudinal thickness vibration has a coupling k² of up to 0.2%, with the plate's normal along (x, y, z) = (0.56, 0.56, 0.60). Along it, the static permittivity with the cell held is 8.2, and the stiffness against stretching is 108 GPa. A shear thickness vibration's k² is up to 1.2%, with the normal along the lattice's [110]. Its motion is along (x, y, z) = (0.00, 0.00, 1.00), with an e of 0.16 C/m² in size and a stiffness at zero field of 29.8 GPa. The static permittivity along that normal is 8.3.", "In a film that its substrate holds in the plane, the transverse coefficient e₃₁,f, which is the charge on its faces for a stretch in the plane, is up to 0.18 C/m² in size, with the film's normal along (x, y, z) = (0.43, 0.75, 0.50). With that normal, e₃₁,f is −0.18 C/m² for a stretch along (x, y, z) = (−0.58, −0.19, 0.79), against −0.01 for one across that. Of the −0.18, +0.03 comes from the electrons with the atoms held, and −0.21 from the atoms' shifts, to which the vibration at 208 cm⁻¹ (50% Y, 39% O and 11% Mo, by kinetic energy) gives −0.26. The harvesting figure e₃₁,f²/ε is up to 0.46 GPa, with the normal along (x, y, z) = (0.43, 0.75, 0.50), where the film's relative permittivity is 8.3.", "In size, the largest longitudinal d is 2.1 pC/N, along (x, y, z) = (0.58, 0.58, 0.58). The largest voltage coefficient g of a plate with electrodes on its faces, which is d over the free crystal's permittivity, both along its normal, is 28.9 mV m/N, along (x, y, z) = (0.57, 0.57, 0.58). The largest shear coefficient of any cut is 5.4 pC/N in size, with the field along a, and the shear in the plane normal to the field. The crystal isn't polar, so an equal pressure on all sides gives no polarisation.", "The remaining notes are on the crystal's structure and ground state.", "The crystal lies 8 meV per atom above another structure of this formula, one built by analogy with a form of Sm₂Mo₃O₁₂, in space group C2/c."]}, "run_times": {"this_property": ["r²SCAN DFPT Γ-point phonons, permittivity and Born charges with their ground state (34 atoms, 3×3×3 k-mesh, further k-points of its own for the field's response): 1.7 min on 16 vCPUs (AMD EPYC).", "r²SCAN single point with Berry-phase polarisation (34 atoms, 48 k-points): 48 s on 4 vCPUs (AMD EPYC).", "r²SCAN single point with Berry-phase polarisation, 4 runs (34 atoms, 48 k-points): 16 to 26 s each on 16 vCPUs (AMD EPYC), summing to 78 s.", "Together these used 52 vCPU-minutes."]}}